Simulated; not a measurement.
{"formula": "Tl3AmSe3", "space_group": "P2_1/m", "property": "electric field gradients and quadrupole couplings", "method": {"name": "r²SCAN+rVV10", "program": "dft", "known_error": "In our tests on 74 crystals, none a known magnet or with a U, 83 quadrupole couplings lay typically 10% from the measured ones, but small ones can be far off, and in four salts with nearly degenerate d orbitals Fe's Mössbauer splittings were mostly 1.6 to 3 times too large."}, "notes": ["The gradients are for atoms at rest. Vzz is the tensor's principal value of largest size. A site's number counts its element's sites in the structure's order.", "Spin–orbit coupling is left out, which can move the gradients at and beside Tl and Am. In our tests it moved some heavy elements' by next to nothing, and Bi's in Bi₂Se₃ by over half.", "We haven't compared a gradient at Tl1, Tl2 and Tl3 with measurement, so the known error doesn't cover it.", "The gradients are those of the magnetic state, whose order, uneven filling of the orbitals or slight distortion can give a site a gradient or an asymmetry that the structure's symmetry forbids. Where it makes a site's atoms differ, the largest is given.", "The remaining notes are on the crystal's structure and ground state.", "Nearly all the compounds of Am from which the hull is built are copies of like elements' compounds, so a missing competing phase is likelier than usual.", "A partly filled 5f shell has several states in r²SCAN, and a calculation can end in one that is up to 0.1 eV per atom above the lowest, with another gap and another ranking of the magnetic orders. In our tests against measurement, r²SCAN bound trivalent americium too weakly, by about 0.8 eV for each Am atom, and tetravalent by 0.4. So it can make americium divalent where it really isn't.", "The ground state's moments on americium are the spins alone, without the orbital moments that spin–orbit coupling brings. In trivalent americium, the usual kind, the orbital moment cancels the spin, so americium may really have no moment.", "r²SCAN puts the filled 5f levels of americium too high and the empty ones too low, which can close a gap, and then makes its magnetic order unreliable.", "r²SCAN+rVV10 can give a metal moments that are too large, or that the real one lacks, and can choose the wrong order."], "caution": "Some of these results are doubtful; see the notes after them.", "structure": {"cell": {"a": 8.762, "b": 4.276, "c": 12.159, "beta": 98.86}, "sites": [["Tl", "2e", 0.1005, 0.25, 0.3496], ["Tl", "2e", 0.1867, 0.25, 0.8539], ["Tl", "2e", 0.6753, 0.25, 0.887], ["Am", "2e", 0.61, 0.25, 0.3824], ["Se", "2e", 0.1643, 0.25, 0.6028], ["Se", "2e", 0.5705, 0.25, 0.1422], ["Se", "2e", 0.6172, 0.25, 0.6225]], "relaxed_in": "r²SCAN+rVV10", "starting_structure": "a guess, made by putting other elements into another crystal's structure, with its cell estimated from like compounds, by learned potentials and a fit to DFT's volumes"}, "values": {"sites": {"Tl1": {"Vzz_1e21_V_per_m2": -4.57, "asymmetry": 0.86}, "Tl2": {"Vzz_1e21_V_per_m2": -9.23, "asymmetry": 0.26}, "Tl3": {"Vzz_1e21_V_per_m2": -8.15, "asymmetry": 0.57}, "Am": {"Vzz_1e21_V_per_m2": null}, "Se1": {"Vzz_1e21_V_per_m2": 11.3, "asymmetry": 0.35, "Vzz_axis": "along c (towards a neighbouring Tl)"}, "Se2": {"Vzz_1e21_V_per_m2": -12.4, "asymmetry": 0.02, "Vzz_axis": "towards a neighbouring Am"}, "Se3": {"Vzz_1e21_V_per_m2": 3.85, "asymmetry": 0.85, "Vzz_axis": "at 52° to its shortest bond (to Am)"}}}, "ground_state": {"method": "r²SCAN+rVV10", "program": "dft", "energy_above_hull_meV_per_atom": 18, "magnetic_order": "ferromagnetic", "kind_of_order_is_decided_in_this_method": false}, "notes_on_the_results": {"notes": ["In 10²¹ V/m², Vzz comes out as +7.07 (asymmetry 0.40) at Am. That isn't given as a value, since the f shell may be partly filled, and this calculation can't be relied on for which of its orbitals are filled.", "By Löwdin's projections, Se1's p orbital along the axis of Vzz holds 1.42 electrons, and the two across it 1.54 each on average; Se2's p orbital along the axis of Vzz holds 1.59 electrons, and the two across it 1.45 each on average; Se3's p orbital along the axis of Vzz holds 1.46 electrons, and the two across it 1.50 each on average. These counts move charge from anions to cations, so they compare only between sites with like neighbours, and to about 0.03 electron. In our tests an imbalance of under 0.2 electron followed the gradient poorly.", "At Tl1, Tl2 and Tl3, a coarser mesh of k-points may change the gradient by up to a quarter, or by 0.04 × 10²¹ V/m² where it is small.", "Where the asymmetry is near 1, Vzz's sign and axis say little.", "The remaining notes are on the crystal's structure and ground state.", "The magnetic order is undecided, since the lowest states are too close to rank with confidence."]}, "run_times": {"this_property": ["r²SCAN+rVV10 single point with electric field gradients, 2 runs (14 atoms, spin-polarised): 97 s (192 k-points) and 1.7 min (432 k-points) on 16 vCPUs.", "r²SCAN+rVV10 single point (14 atoms, 216 k-points, spin-polarised): 2.2 min on 16 vCPUs (Intel Xeon).", "Together these used 88 vCPU-minutes."]}}